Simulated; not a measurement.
{"formula": "Sr2CoTeO6", "space_group": "P-1", "property": "magnetic ground state among collinear orders", "method": {"name": "r²SCAN+U (U = 2.3 eV on Co)", "program": "dft", "known_error": "On oxides and halides with a U in our tests, it told rightly whether a magnet has a net moment or is an antiferromagnet in 158 of 184, missed measured ordered moments by 0.3 μB on average, and gave an order to 10 of 11 that really have none. Its competing phases and elements may have used one too. Put on one zero, their energies agreed within 0.13 meV per atom in nine of ten, but about one magnetic run in fifty ended in another state."}, "notes": ["The moments are spins alone, and a site's is that within a sphere whose radius is about 0.4 of its atom's shortest bond.", "The values with spin–orbit coupling rest on a further run, with no atom moved and the spins started along c. All the others leave it out.", "In our tests on oxides, the gap in r²SCAN with a U missed measured ones by 0.5 eV on average, and was about as often too wide as too narrow.", "With a U, an order of the d orbitals can distort a crystal far more than it really does."], "caution": "Some of these results are doubtful; see the notes after them.", "structure": {"cell": {"a": 5.603, "b": 5.613, "c": 5.614, "alpha": 60.35, "beta": 60.73, "gamma": 60.29}, "sites": [["Sr", "2i", 0.2481, 0.2507, 0.2528], ["Co", "1a", 0, 0, 0], ["Te", "1h", 0.5, 0.5, 0.5], ["O", "2i", 0.2196, 0.3017, 0.7203], ["O", "2i", 0.2454, 0.7829, 0.6956], ["O", "2i", 0.3176, 0.7368, 0.2037]], "relaxed_in": "r²SCAN+U (U = 2.3 eV on Co)", "starting_structure": "a calculated one from the Alexandria database"}, "values": {"magnetic_order": "antiferromagnetic", "kind_of_order_is_decided_in_this_method": true, "net_moment_μB_per_formula_unit": 0.0, "site_moments_μB": {"Co": [2.61, -2.61]}, "with_spin_orbit": {"sizes_of_spin_moments_μB": {"Co": 2.61}}, "without_it_on_the_same_k_points": {"sizes_of_spin_moments_μB": {"Co": 2.61}}, "list_of_orders": [{"order": "the ground state's order (spins opposed in 2/3 of the Co–Co pairs at 5.61 Å)", "energy_meV_per_magnetic_atom": -15.4}, {"order": "spins opposed in all of the Co–Co pairs at 5.61 Å", "energy_meV_per_magnetic_atom": -11.9}, {"order": "spins opposed in 1/3 of the Co–Co pairs at 5.61 Å", "energy_meV_per_magnetic_atom": -9.9}, {"order": "parallel spins", "energy_meV_per_magnetic_atom": 0}]}, "ground_state": {"method": "r²SCAN+U", "program": "dft", "energy_above_hull_meV_per_atom": 0}, "notes_on_the_results": {"notes": ["By their coarse meshes of k-points, the list's energies can be several meV off.", "The crystal's relaxation began in space group C2/m with 10 atoms in the primitive cell, and didn't keep that symmetry.", "Spins are opposed in 2/3 of the Co–Co pairs at 5.61 Å and in half at 5.64 Å. The spins form alternating (110) layers, 4.0 Å apart.", "This is the lowest state found from nine collinear starts. The list's distances and energies, per Co, are from rougher runs with fewer k-points, on the structure relaxed from parallel spins. With the two compared states relaxed and with the full k-points, this state lies 16.0 meV per Co below parallel spins. The list leaves out the state without moments, which lies at +2217.", "The electrons with a U may settle in several states, and this is the lowest that a search found in this cell. The orbitals with a U have less symmetry than the starting structure, and the atoms were free to follow."]}}